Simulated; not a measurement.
{"formula": "K3AlP2", "space_group": "P-1", "property": "point defect", "of": {"defect": "interstitial P"}, "method": {"name": "HSE06 supercell at one k-point, with the atoms held where r²SCAN+rVV10 left them after a search in PBEsol, and corrected for its size", "program": "VASP 6.6.1, with our DFT code for the band gap and the permittivities, and pydefect 0.10.1 for the correction", "known_error": "This sort of defect wasn't checked systematically, but donors' levels deeper than 0.1 eV were 0.3 eV from measured ones on average, and anion vacancies' 0.5 eV; it binds localised holes less deeply than our study in r²SCAN, by up to 2 eV in the widest gaps."}, "notes": ["Charges from +3 to −3 were calculated, in a supercell of 96 atoms whose images lie 12.3 Å apart. There, at one mean-value k-point, away from Γ, VASP relaxed 23 defect structures with PBEsol, and then, with r²SCAN+rVV10, the best at each charge that the defect held. A relaxation stops, often at its first step in the second functional, once it is predicted to gain under 4 meV more in the first or 8 meV in the second, and that gain is counted. One that runs out of steps may have up to 50 meV left. The size correction (after Kumagai and Oba) uses a static permittivity of 8.7 to 13.0 by axis.", "Each charge's spin was chosen at a k-point that splits degenerate levels, and in PBEsol unless another came close there, so a higher one may be the true one. Only its likeliest places were calculated, so a lower one may have been missed. Only the nearest neighbours are listed, so longer bonds may be left out."], "caution": "The crystal's structure or ground state is in some doubt; see the notes after the results.", "structure": {"cell": {"a": 8.789, "b": 11.744, "c": 15.141, "alpha": 72.58, "beta": 73.25, "gamma": 71.86}, "sites": [["K", "2i", 0.0134, 0.3792, 0.0851], ["K", "2i", 0.0092, 0.425, 0.6597], ["K", "2i", 0.0367, 0.0813, 0.2432], ["K", "2i", 0.1552, 0.0842, 0.807], ["K", "2i", 0.1785, 0.9197, 0.4719], ["K", "2i", 0.2809, 0.2485, 0.8818], ["K", "2i", 0.31, 0.7624, 0.1821], ["K", "2i", 0.3222, 0.398, 0.194], ["K", "2i", 0.326, 0.6217, 0.482], ["K", "2i", 0.3371, 0.573, 0.7448], ["K", "2i", 0.4642, 0.9004, 0.6504], ["K", "2i", 0.4796, 0.1075, 0.0874], ["Al", "2i", 0.0927, 0.8574, 0.9912], ["Al", "2i", 0.1399, 0.2669, 0.4462], ["Al", "2i", 0.3434, 0.6114, 0.9904], ["Al", "2i", 0.3491, 0.2213, 0.5748], ["P", "2i", 0.0126, 0.7072, 0.6568], ["P", "2i", 0.0911, 0.6615, 0.1056], ["P", "2i", 0.1363, 0.1286, 0.5918], ["P", "2i", 0.1722, 0.0128, 0.0377], ["P", "2i", 0.2805, 0.7803, 0.8576], ["P", "2i", 0.3422, 0.3688, 0.4307], ["P", "2i", 0.406, 0.4092, 0.9604], ["P", "2i", 0.4954, 0.828, 0.318]], "relaxed_in": "r²SCAN+rVV10", "starting_structure": "a measured one from the Crystallography Open Database"}, "values": {"host_band_gap_eV": 1.41, "stable_charges": [0, -1], "further_charges_may_be_stable": true, "transition_levels": [{"charges": "0/-1", "above_valence_band_eV": 0.53, "below_conduction_band_eV": 0.88}]}, "ground_state": {"method": "r²SCAN+rVV10", "program": "our DFT code", "energy_above_hull_meV_per_atom": 0, "magnetic_order": "none"}, "notes_on_the_results": {"notes": ["VASP then ran HSE06 on three of the defect's structures and on the perfect cell, with the atoms held. Those are the states that were stable in r²SCAN or might become so, and the hybrid hasn't tested any other charge. The valence-band top is the perfect cell's highest level, moved by r²SCAN's step from its k-point to the true top, and the gap of 1.4 eV is HSE06's by our DFT code.", "As the Fermi level rises through the gap, the defect's charge goes from 0 to −1. (0/−1) lies 0.53 eV above the valence-band top and 0.88 eV below the conduction-band bottom. No positive state was found to be stable in the gap (but no starting structure put a second hole into the first one's distortion).", "Counting from the valence-band top, the study from r²SCAN+rVV10's energies, in the same gap, has (0/−1) at 0.79 eV. That study's energy at a charge of 0 isn't plain r²SCAN's, whose self-interaction tends to spread a carrier. The trapped hole's energy is taken from its orbital, as calculated in the same structure without that carrier.", "At a charge of −1, it has 1 P at 2.30 Å and 1 Al at 2.32 Å. At a charge of 0, with one unpaired electron and 76% of the atoms' spin on two P, it has 1 P at 2.18 Å and 1 Al at 2.36 Å.", "With self-interaction taken out, the study in r²SCAN traps a hole 0.79 eV from the valence-band top, at a charge of 0. Methods can differ by half an eV or more on such a carrier, even on one structure.", "The remaining notes are on the crystal's structure and ground state.", "An estimate puts this formula's other structure higher. It rests on a stored DFT result in our DFT code's r²SCAN, shifted by a fit to the scale of our DFT code's r²SCAN+rVV10. Only the shift depends on a structure that a learned potential relaxed.", "At its size, the gap in r²SCAN+rVV10 is typically 20 to 40% too narrow, by our tests, and can be under half the real one."]}, "run_times": {"this_property": ["Our DFT code, r²SCAN single point, 2 runs (48 atoms): 13 s (8 k-points) and 27 s (32 k-points) on 16 vCPUs (AMD EPYC).", "Our DFT code, r²SCAN single point with band energies, 3 runs (48 atoms): from 16 s (8 k-points, bands at 7 k-points) to 35 s (8 k-points, bands at 40 k-points) on 16 vCPUs, summing to 72 s.", "Our DFT code, HSE06 single point (48 atoms, 4 k-points): 3.8 min on 32 vCPUs (Intel Xeon).", "Our DFT code, r²SCAN DFPT Γ-point phonons, permittivity and Born charges with their ground state (48 atoms, 18 k-points, further k-points of its own for the field's response): 13 min on 16 vCPUs (Intel Xeon).", "pydefect, finite-size charge corrections, 33 runs: 2 to 6 s each on 4 vCPUs, summing to 83 s.", "Its runs, timed or not, include those on the perfect crystal, and the semilocal search for the defect's structures."]}}